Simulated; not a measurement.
{"property": "adsorption energy", "adsorbate": "AlCl3", "adsorbate_name": "aluminium trichloride", "adsorbate_formula": "AlCl3", "surface": "a free monolayer of WSe₂", "series": ["Adsorption of the methylaluminium chlorides on a free monolayer of WSe₂, changing the number of Cl", "Adsorption of compounds of Al on a free monolayer of WSe₂, changing the ligands", "Adsorption of AlCl3 on layered materials, changing the material"], "definition": "The energy of the slab with one adsorbate, less those of the relaxed clean slab and the free adsorbate, so that a negative one means binding. It has no zero-point, thermal or spin–orbit term.", "method": "Plane-wave PAW DFT, with a dipole correction and Gaussian smearing of 0.01 eV, extrapolated to none. r²SCAN+rVV10 relaxed the slabs at a cutoff of 570 eV with a shifted 2×2 mesh. rev-vdW-DF2, RPBE-D3, HSE06-D3 and ωB97M-V are self-consistent single points on those structures, at 510 eV (570 for ωB97M-V). D3 is the dftd3 library's, with zero damping for RPBE and Becke–Johnson damping for HSE06. The free adsorbate is in a box, at Γ. The DFT code's cutoffs are the middle of a smooth edge, and its single points have its search for lower electronic states. The slab's runs have no spin, and that with the adsorbate was tested for a magnetic state.", "slab": "The sheet has the bulk crystal's lattice, and one atom is held so that it can't drift. Its cell has 32 Se and 16 W, and one adsorbate on one side, which is 0.66 per nm².", "search": "The learned potential PET-MAD with D3 and another learned potential proposed poses from 208 starts and 48 further moves. DFT took a few steps in 7 trials, and went on to relax 4. The search was for the whole molecule, and didn't look for its reactions, whose products may lie much lower. Starts were put in contact, so a barrier may lie between the gas and a structure here.", "known_errors": "Against 9 measured energies of hydrocarbons, N₂ and CO on graphite or graphene, r²SCAN+rVV10 passed our check. It missed them by 0.01 eV on average (3% of their mean), and changes between like cases by 0.02 eV (7%). The other methods' errors in the energies were 6% in rev-vdW-DF2 and 6% in RPBE-D3. None of those adsorbates had Al or Cl, so this case counts as unchecked. In 76 adsorptions of molecules on silicon and, less often, its oxide and nitride, mostly weak ones, the mean differences from our values corrected to CCSD(T) were 8% (0.05 eV) for r²SCAN+rVV10, 10% for rev-vdW-DF2, 12% for ωB97M-V, 15% for RPBE-D3 and 17% for HSE06-D3. In 70 random cases, two searches that were at least as thorough as this one differed by over 0.05 eV in five (by up to 1.2 eV, or about 50%), and in a sixth only one of them found a minimum with the molecule whole. So a lower structure is missed in a few per cent or more. In 25 cases, 1.3 to 2 times the area moved the energy by 0.02 eV on average (1%), and 0.19 at most. In 27 cases on nine crystalline faces, a slab half as thick again moved it by 0.01 eV on average (1%) and 0.08 at most, but on rutile TiO₂(110) the thickness moved it by up to 0.3 eV (12%).", "notes": ["The energies count from a single molecule, but its vapour can be largely dimers or larger clusters, from which it would bind less strongly."], "adsorption_energy_eV": {"r²SCAN+rVV10": -0.76, "rev-vdW-DF2": -0.69, "RPBE-D3": -0.86, "HSE06-D3": -1.15, "ωB97M-V": -0.82}, "agreement": "The 5 functionals agree on the sign. They span 0.46 eV, or 61% of r²SCAN+rVV10's value.", "the_same_from_half_of_Al2Cl6_eV": {"r²SCAN+rVV10": -0.04, "rev-vdW-DF2": -0.06, "RPBE-D3": -0.29, "HSE06-D3": -0.44, "ωB97M-V": -0.13}, "log10_of_the_desorption_rate_per_s": {"about": "Only an estimate, which takes the binding energy for the barrier. Its prefactor of 1e16 per second is assumed, and could be off by two or three powers of ten. Each 0.1 eV of error in the energy is about another, and r²SCAN+rVV10 mostly binds too strongly, so the true rate is probably higher, and may lie outside the range. A reaction may come first.", "150 °C": {"r²SCAN+rVV10": 7, "range_over_the_functionals": [2, 8]}, "300 °C": {"r²SCAN+rVV10": 9, "range_over_the_functionals": [6, 10]}}, "in_r²SCAN+rVV10": {"geometry": {"about": "A bond here is a distance within 0.4 Å of the sum of two covalent radii, or 0.3 Å with H.", "binding": "Its Al is bonded to 1 Se of the surface.", "bonds_to_the_surface": {"adsorbate Al (which had bonds to 3 Cl) to surface Se (which had bonds to 3 W)": {"ang": [2.67], "bond_index_ICOBI": [0.4]}}, "height_of_its_lowest_Al_over_the_outermost_Se_ang": 2.67, "its_most_changed_bonds_free_and_adsorbed_ang": {"Al–Cl": [[2.066, 2.097], [2.066, 2.097], [2.066, 2.096]]}, "angles_free_and_adsorbed_deg": {"at its bonded Al": [[120.0, 120.0, 120.0], [116.3, 116.3, 116.3]]}, "largest_move_in_the_slab_but_for_H_ang": {"Se": 0.05}, "shortest_distance_to_its_periodic_images_ang": 9.64}, "parts_of_the_energy_eV": {"straining_the_slab": 0.02, "straining_the_adsorbate": 0.28, "joining_the_two_in_those_shapes": -1.06}, "rVV10's_term_within_the_whole_eV": -0.36, "bader_charges_e": {"net_on_the_adsorbate's_atoms": -0.03, "at_its_closest_bonds_before_and_after": {"adsorbate Al (which had bonds to 3 Cl)": [2.44, 2.44], "surface Se (which had bonds to 3 W)": [-0.59, -0.81]}}, "dipole_of_the_free_adsorbate_debye": 0.0, "shift_of_the_vacuum_level_on_adsorption_eV": 0.65, "vibrations": {"about": "Harmonic and unscaled. The slab is fixed but for atoms bonded to the adsorbate (unless 6.5 or more times as heavy as their partner), so some modes are partly the slab's. The zero-point change is with all of it fixed. The adsorbed list has only modes with over 12% of their kinetic energy on the adsorbate. Modes against the surface are rough, and those under 100 cm⁻¹ aren't listed.", "free_per_cm": [626, 624, 385, 200, 146, 145], "adsorbed_per_cm": [570, 570, 378, 242, 197, 146, 146], "change_of_zero_point_energy_on_adsorption_eV": 0.02}, "other_relaxed_structures": [{"binding": "No atom of it is within bonding distance of the surface, and it has no ordinary hydrogen bond.", "energy_from_the_same_zero_eV": -0.47}], "structure": {"about": "In Å, from the slab's nearest atom, with z along the outward normal.", "cell_ang": [[13.2, 0.0, 0.0], [-6.6, 11.431, 0.0], [0.0, 0.0, 24.0]], "adsorbate": ["Al 0.00 0.00 2.67", "Cl -1.78 1.02 3.08", "Cl 0.00 -2.06 3.08", "Cl 1.79 1.02 3.08"], "nearest_atoms_of_the_slab": ["Se 0.00 0.00 0.00", "Se 3.32 -0.01 0.00", "Se 1.67 -2.87 0.00", "Se -1.67 -2.87 0.00", "Se 1.65 2.88 0.00", "Se -3.32 -0.01 0.00", "Se -1.65 2.88 0.00", "W 1.67 0.96 -1.64", "W 0.00 -1.93 -1.64", "W -1.67 0.96 -1.64"]}}, "orbital_levels_from_the_vacuum_eV": {"about": "A thin slab's edges differ from a thick crystal's, and may be those of either face. An empty level within 1.2 eV of the vacuum is left out.", "r²SCAN+rVV10": {"clean_slab_over_the_whole_zone": {"highest_filled": -5.35, "lowest_empty": -3.65}, "free_adsorbate": {"highest_filled": -8.32, "lowest_empty": -1.8}, "clean_slab_on_the_mesh": {"highest_filled": -5.4, "lowest_empty": -3.58}, "with_the_adsorbate_on_the_mesh": {"highest_filled": -6.06, "lowest_empty": -4.24, "shares_of_those_on_the_adsorbate": [0.0, 0.0]}}, "HSE06": {"clean_slab_over_the_whole_zone": {"highest_filled": -5.48, "lowest_empty": -3.44}, "free_adsorbate": {"highest_filled": -9.01, "lowest_empty": -1.85}, "clean_slab_on_the_mesh": {"highest_filled": -5.54, "lowest_empty": -3.36}, "with_the_adsorbate_on_the_mesh": {"highest_filled": -6.22, "lowest_empty": -4.05, "shares_of_those_on_the_adsorbate": [0.0, 0.0]}}}, "runs_below": "They are those on the slab with its adsorbate, and any that ran out of memory. The references' had like inputs, and are left out with their warnings. The first steps were stopped after six on purpose, which the DFT code can call a failure.", "run_times": ["relaxations with a learned potential, and not DFT (52 atoms): 16 s on one shared H100.", "search for poses with the learned potential PET-MAD-S 1.6.0 and D3 (52 atoms): 300 s on 16 vCPUs (AMD EPYC).", "r²SCAN+rVV10 first steps from several poses in the DFT code, 2 runs (52 atoms): 468 to 633 s each on 8 vCPUs (AMD EPYC).", "r²SCAN+rVV10 relaxation (52 atoms): 215 s on 8 vCPUs (AMD EPYC).", "r²SCAN+rVV10 forces at displaced structures, for vibrations, in the DFT code (52 atoms): 2,489 s on 8 vCPUs (Intel Xeon).", "r²SCAN+rVV10 single point, 3 runs (52 atoms): 359 to 678 s each on 16 vCPUs (AMD EPYC).", "rev-vdW-DF2 and RPBE single points (52 atoms): 84 s on 8 vCPUs (AMD EPYC).", "HSE06 single point (52 atoms): 22 s on one H200.", "ωB97M-V single point (52 atoms): 59 s on one H200."]}